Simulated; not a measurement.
{"formula": "LiBH4·H2O", "space_group": "P2_1/c", "property": "refractive index and optical absorption", "method": {"name": "r²SCAN+rVV10 by independent particles, moved to HSE06's gap, without excitons, local fields, phonons or spin–orbit coupling", "program": "dft", "known_error": "In our tests on 54 crystals with direct gaps over 1.2 eV, it missed the refractive index measured below the gap by 3% on average, while Abbe numbers were about a quarter too high, and absorption near the edge was often only half the measured."}, "notes": ["Local fields would lower the index and the absorption most for light polarised perpendicular to its layers. In our tests on four layered semiconductors, that index less the one within the layers was 0.2 to 0.6 too high, so a large birefringence may be half the real one, and a small one many times too small or of the wrong sign.", "The onsets share the error of HSE06's gap. In our tests on 19 crystals other than halides to which it gave over 6 eV, HSE06 missed the measured gap, mostly an edge of absorption, by 0.65 eV on average, and was usually too narrow.", "The remaining notes are on the crystal's structure and ground state.", "The gap in r²SCAN+rVV10 is typically 20 to 30% too narrow, by our tests."], "structure": {"cell": {"a": 5.96, "b": 6.056, "c": 9.744, "beta": 115.17}, "sites": [["Li", "4e", 0.0025, 0.0701, 0.3623], ["H", "4e", 0.0072, 0.0991, 0.8111], ["H", "4e", 0.2062, 0.2043, 0.1053], ["H", "4e", 0.2689, 0.5805, 0.6267], ["H", "4e", 0.2954, 0.7137, 0.2926], ["H", "4e", 0.3152, 0.0365, 0.3298], ["H", "4e", 0.3774, 0.0979, 0.6239], ["B", "4e", 0.2185, 0.6071, 0.7345], ["O", "4e", 0.2028, 0.139, 0.5804]], "relaxed_in": "r²SCAN+rVV10", "starting_structure": "a calculated one from the Materials Cloud three-dimensional crystals database, as copied in the data set Massive Atomic Diversity"}, "values": {"refractive_index_at_long_wavelengths": 1.48, "electronic_permittivity": 2.19, "refractive_index_at_589_nm": 1.49, "refractive_index_at_589_nm_by_polarisation": {"along c": 1.47, "perpendicular to the bc plane": 1.5, "along b": 1.51}, "birefringence_at_long_wavelengths": 0.039, "birefringence_at_589_nm": 0.04, "abbe_number": 55, "onset_of_direct_absorption_at_1_per_μm_eV": 8.1, "onset_above_band_gap_eV": 0.14, "onset_of_direct_absorption_at_10_per_μm_eV": 8.57, "direct_absorption_at_589_nm_per_μm": 0, "efficiency_of_an_ideal_solar_cell_0.5_μm_thick_by_direct_absorption_percent": 0.0}, "ground_state": {"method": "r²SCAN+rVV10", "program": "dft", "energy_above_hull_meV_per_atom": 86, "magnetic_order": "none"}, "notes_on_the_results": {"notes": ["Every transition is moved up by 0.96 eV, which makes the least direct gap 8.03 eV, as in HSE06. The band gap in HSE06 is 7.96 eV, and without phonons nothing is absorbed between the two.", "The transition across r²SCAN+rVV10's least direct gap, at Γ, is allowed: its Kane energy 2|p|²/m is 1.16 eV, as a mean over polarisations. That is summed over the 2 transitions within about 0.03 eV of the lowest. Another strong transition lies only 0.12 eV higher, and isn't counted.", "Some polarisation reaches 1 per μm at 8.04 eV, and at 8.46 eV all of them do, a spread of 0.42 eV. The first polarisation lies along b and the last nearly perpendicular to the bc plane, 90° apart.", "Up to 15 eV, the mean ε₂, smoothed, has peaks of 4.3 at 9.4 eV, 3.8 at 10.5 eV and 3.1 at 12.4 eV."]}, "run_times": {"this_property": ["HSE06 single point with band energies (36 atoms, 18 k-points, bands at 7 k-points): 21 s on 16 vCPUs (AMD EPYC).", "r²SCAN+rVV10 single point with independent-particle optics, 2 runs (36 atoms, 60 k-points): 15 s (1 k-point for the optics, 65 empty bands) and 75 s (91 empty bands) on 16 vCPUs (AMD EPYC).", "Together these used 30 vCPU-minutes."]}}